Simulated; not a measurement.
{"formula": "Fe3CrV4O16", "space_group": "C2", "property": "refractive index and optical absorption", "method": {"name": "r²SCAN+U by independent particles, moved to HSE06's gap, without excitons, local fields, phonons or spin–orbit coupling", "program": "dft", "known_error": "We have no test on magnets, and in our tests on 54 other crystals with direct gaps over 1.2 eV, it missed the refractive index measured below the gap by 3% on average."}, "notes": ["In a magnet one shift for all transitions is crude, and those within an ion's own shell, which colour many such crystals, are missing.", "The onsets share the error of HSE06's gap. In our tests on 44 magnetic insulators of 3d metals, HSE06 missed the measured gap, mostly an edge of absorption, by 0.7 eV on average, and was usually too wide.", "The remaining notes are on the crystal's structure and ground state.", "In our tests on oxides, the gap in r²SCAN with a U missed measured ones by 0.5 eV on average, and was about as often too wide as too narrow.", "r²SCAN+U can choose the wrong magnetic order, or give one to a crystal that really has none."], "caution": "The crystal's structure or ground state is in some doubt; see the notes after the results.", "structure": {"cell": {"a": 9.912, "b": 8.927, "c": 6.843, "beta": 107.3}, "sites": [["Fe", "2a", 0, 0, 0], ["Fe", "4c", 0.2068, 0.8084, 0.3663], ["Cr", "2a", 0, 0.6315, 0], ["V", "2b", 0, 0.0575, 0.5], ["V", "2b", 0, 0.5591, 0.5], ["V", "4c", 0.2279, 0.3148, 0.0971], ["O", "4c", 0.046, 0.6542, 0.2999], ["O", "4c", 0.0459, 0.9633, 0.2993], ["O", "4c", 0.1359, 0.4728, 0.0281], ["O", "4c", 0.1362, 0.1567, 0.0266], ["O", "4c", 0.1394, 0.8092, 0.0395], ["O", "4c", 0.1421, 0.161, 0.6092], ["O", "4c", 0.1421, 0.4559, 0.6103], ["O", "4c", 0.2009, 0.8123, 0.6446]], "relaxed_in": "r²SCAN+U (U = 2.5 eV on Fe, 1 eV on Cr and 1 eV on V)", "starting_structure": "a calculated one from the Materials Project"}, "values": {"refractive_index_at_long_wavelengths": 2.23, "electronic_permittivity": 4.98, "refractive_index_at_589_nm": 2.34, "refractive_index_at_589_nm_by_polarisation": {"at 31° from c": 2.29, "along b": 2.35, "at 48° from a": 2.38}, "birefringence_at_long_wavelengths": 0.079, "birefringence_at_589_nm": 0.088, "abbe_number": 15, "onset_of_direct_absorption_at_1_per_μm_eV": 3.26, "onset_above_band_gap_eV": 0.03, "onset_of_direct_absorption_at_10_per_μm_eV": 3.86, "direct_absorption_at_589_nm_per_μm": 0, "efficiency_of_an_ideal_solar_cell_0.5_μm_thick_by_direct_absorption_percent": 2.5}, "ground_state": {"method": "r²SCAN+U", "program": "dft", "energy_above_hull_meV_per_atom": 13, "magnetic_order": "antiferromagnetic"}, "notes_on_the_results": {"notes": ["Every transition is moved up by 1.12 eV, which makes the least direct gap 3.24 eV, as in HSE06. That is also its band gap, to within 0.02 eV.", "The transition across r²SCAN+U's least direct gap is forbidden or nearly so: its Kane energy 2|p|²/m is under 0.01 eV. The first transition at that point whose mean Kane energy is 1 eV or more lies 1.52 eV higher.", "The polarisations' onsets lie close together: their spread, from where one reaches 1 per μm to where all do, is 0.03 eV.", "Up to 10 eV, the mean ε₂, smoothed by 0.1 eV, has a peak of 6.5 at 5.4 eV.", "The remaining notes are on the crystal's structure and ground state.", "In rougher runs, whose k-points may differ, another magnetic order lies only 2.5 meV per Fe or Cr atom above the one that is given, and has a gap in r²SCAN+U that is about 0.3 eV narrower."]}, "run_times": {"this_property": ["HSE06 single point with band energies (48 atoms, 16 k-points, bands at 7 k-points, spin-polarised): 3.3 min on 32 vCPUs (AMD EPYC).", "r²SCAN+U single point with independent-particle optics (48 atoms, 72 k-points, 420 bands, k·p interpolation between the k-points, spin-polarised): 5.8 min on 16 vCPUs (AMD EPYC).", "r²SCAN+U single point with independent-particle optics (48 atoms, 72 k-points, 1 k-point for the optics, 145 empty bands, spin-polarised): 6.8 min on 16 vCPUs (Intel Xeon).", "Together these used 5.1 vCPU-hours."]}}